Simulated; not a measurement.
{"material": "Au(111) on CoSi(001) (FeSi structure)", "family": "metal films on silicides and a germanide", "design": {"metal": "Au(111)", "substrate": "CoSi(001)"}, "interface": "Au(111) on CoSi(001) (FeSi structure)", "metal_structure": "fcc", "model": "A clean film on a clean face, at 0 K. It is strained to a common cell with at least six of its atoms to a layer, and never to a smaller one or a multiple of that, even where the two lattices match, so it usually meets the face at many different sites. The work of adhesion is the work to part them, or twice the metal's surface energy if that is less. The contact angle follows from it by the Young–Dupré equation.", "method": "r²SCAN+rVV10 with PAW at 450 eV, in the DFT code. The learned potential PET-MAD searched for the face's reconstruction and the film's placing, and DFT relaxed the lowest that it found, with the ceramic's lower half held and the film's outer layers rigid. There is no dipole correction. Each material's crystal and surface energy, and an insulator's band edges, were calculated once beforehand, and aren't among this design's timed runs.", "check_against_measurements": {"summary": "No measurement of wetting was found for these crystals, so the values are unchecked. On insulating oxides and halides, the same method's changes were 0.73 J/m² off, against 0.84 for predicting none.", "properties": {}}, "caution": "Some of these results are doubtful; see the notes after them.", "work_of_adhesion_J_per_m2": 2.45, "work_to_part_J_per_m2": 2.52, "work_to_part_before_sides_relax_J_per_m2": 2.72, "work_to_part_by_PET_MAD_J_per_m2": 1.98, "given_back_as_sides_relax_J_per_m2": {"film": 0.15, "ceramic": 0.05}, "contact_angle_degrees": 0, "metal_surface_energy_J_per_m2": 1.22, "ceramic_surface_energy_mean_of_both_faces_J_per_m2": 2.4, "first_layer_above_highest_ceramic_atom_angstrom": 1.96, "first_layer_to_nearest_ceramic_atom": {"Au–Co": {"least_angstrom": 2.48, "mean_angstrom": 2.72, "film_atoms": 12, "film_atoms_near_the_least": 10, "near_means_within_angstrom": 0.35}, "Au–Si": {"least_angstrom": 2.37, "mean_angstrom": 2.66, "film_atoms": 12, "film_atoms_near_the_least": 8, "near_means_within_angstrom": 0.35}}, "in_the_top_angstrom_of_a_cell_of_the_bare_face": "2 Si and 2 Co", "area_angstrom2": 95.7, "film_principal_strains": [0.0672, 0.0269], "angle_as_laid_between_film_shortest_in_plane_bond_and_face_shortest_repeat_degrees": 14.0, "k_mesh": [4, 2, 1], "crystals": ["CoSi is indexed in P213, with a = 4.376 Å, as DFT relaxed it. It started from the Crystallography Open Database's entry 1010036, which PET-MAD relaxed first."], "structure_relaxed_by_PET_MAD": {"cell_angstrom": [[4.376, 4.376, 0.0], [-8.751, 13.127, 0.0], [0.0, 0.0, 27.363]], "elements": ["Co", "Co", "Co", "Co", "Co", "Si", "Si", "Si", "Si", "Si", "Si", "Si", "Si", "Si", "Si", "Co", "Co", "Co", "Co", "Co", "Co", "Co", "Co", "Co", "Co", "Si", "Si", "Si", "Si", "Si", "Si", "Si", "Si", "Si", "Si", "Co", "Co", "Co", "Co", "Co", "Co", "Co", "Co", "Co", "Co", "Si", "Si", "Si", "Si", "Si", "Si", "Si", "Si", "Si", "Si", "Co", "Co", "Co", "Co", "Co", "Co", "Co", "Co", "Co", "Co", "Si", "Si", "Si", "Si", "Si", "Si", "Si", "Si", "Si", "Si", "Co", "Co", "Co", "Co", "Co", "Au", "Au", "Au", "Au", "Au", "Au", "Au", "Au", "Au", "Au", "Au", "Au", "Au", "Au", "Au", "Au", "Au", "Au", "Au", "Au", "Au", "Au", "Au", "Au", "Au", "Au", "Au", "Au", "Au", "Au", "Au", "Au", "Au", "Au", "Au", "Au", "Au", "Au", "Au", "Au", "Au", "Au", "Au", "Au", "Au", "Au", "Au", "Au"], "positions_angstrom": [[-0.494, 11.359, 5.547], [-4.87, 11.359, 5.547], [-4.87, 15.735, 5.547], [-0.494, 2.608, 5.547], [-0.494, 6.984, 5.547], [-2.69, 10.552, 5.5], [-2.69, 14.927, 5.5], [1.685, 1.8, 5.5], [1.685, 6.176, 5.5], [-2.69, 6.176, 5.5], [-0.43, 9.167, 6.126], [-4.805, 9.167, 6.126], [-4.805, 13.543, 6.126], [3.946, 4.792, 6.126], [-0.43, 4.792, 6.126], [-2.654, 12.703, 6.346], [-7.03, 12.703, 6.346], [1.721, 3.952, 6.346], [1.721, 8.328, 6.346], [-2.654, 8.328, 6.346], [-1.749, 10.467, 7.622], [-6.125, 10.467, 7.622], [-6.125, 14.842, 7.622], [2.627, 6.091, 7.622], [-1.749, 6.091, 7.622], [-3.975, 11.342, 7.635], [-3.975, 15.718, 7.635], [0.401, 2.591, 7.635], [0.401, 6.967, 7.635], [-3.975, 6.967, 7.635], [-1.778, 12.717, 8.458], [-6.154, 12.717, 8.458], [2.598, 3.966, 8.458], [-1.778, 3.966, 8.458], [-1.778, 8.342, 8.458], [-3.92, 9.207, 8.503], [-3.92, 13.583, 8.503], [0.456, 0.456, 8.503], [0.456, 4.831, 8.503], [0.456, 9.207, 8.503], [-0.463, 11.4, 9.766], [-4.84, 11.395, 9.764], [-4.842, 15.775, 9.763], [-0.462, 2.649, 9.763], [-0.462, 7.018, 9.757], [-2.604, 10.521, 9.828], [-6.982, 10.511, 9.849], [1.77, 1.762, 9.836], [1.778, 6.135, 9.838], [-2.603, 6.14, 9.836], [-0.398, 9.153, 10.649], [-4.782, 9.146, 10.661], [-4.783, 13.519, 10.657], [3.978, 4.785, 10.652], [-0.39, 4.772, 10.668], [-2.639, 12.648, 10.699], [-7.021, 12.629, 10.69], [1.735, 3.884, 10.686], [1.746, 8.263, 10.674], [-2.638, 8.269, 10.67], [-1.719, 10.51, 11.932], [-6.108, 10.479, 11.961], [-6.095, 14.864, 11.933], [2.656, 6.131, 11.946], [-1.73, 6.116, 11.94], [-3.955, 11.344, 12.068], [-3.956, 15.708, 12.164], [0.418, 2.605, 12.16], [0.403, 6.956, 12.059], [-3.954, 6.968, 12.139], [-1.697, 12.693, 12.906], [-6.147, 12.69, 12.848], [2.726, 3.937, 12.782], [-1.682, 3.964, 12.829], [-1.726, 8.36, 12.802], [-3.883, 9.192, 12.76], [-3.967, 13.523, 12.811], [-8.274, 13.556, 12.767], [0.514, 4.799, 12.822], [0.482, 9.129, 12.758], [-0.497, 15.577, 14.54], [-0.008, 12.609, 15.09], [-8.051, 22.966, 15.164], [-5.237, 22.193, 15.052], [-4.428, 19.262, 14.922], [-3.516, 16.202, 14.792], [1.581, 17.755, 15.078], [2.284, 14.744, 14.649], [-5.842, 25.005, 15.042], [-3.01, 24.433, 14.502], [-2.375, 21.572, 15.05], [-1.518, 18.746, 14.688], [-0.32, 17.315, 17.109], [0.474, 14.506, 17.122], [-7.514, 24.611, 17.33], [-4.541, 23.848, 17.234], [-3.911, 20.887, 17.268], [-3.143, 18.002, 17.142], [-2.391, 15.146, 17.205], [2.657, 16.509, 17.282], [-5.44, 26.784, 17.252], [-6.836, 21.578, 17.255], [-1.683, 23.143, 17.231], [-0.935, 20.196, 17.135], [0.256, 18.969, 19.496], [0.985, 16.052, 19.496], [1.714, 13.134, 19.496], [-4.12, 25.532, 19.496], [-3.391, 22.615, 19.496], [-2.662, 19.698, 19.496], [-1.932, 16.781, 19.496], [-1.203, 13.864, 19.496], [-0.474, 10.947, 19.496], [-6.308, 23.344, 19.496], [-5.579, 20.427, 19.496], [-4.849, 17.51, 19.496], [-0.717, 15.565, 21.863], [0.012, 12.648, 21.863], [-8.01, 22.858, 21.863], [-5.092, 22.129, 21.863], [-4.363, 19.212, 21.863], [-3.634, 16.295, 21.863], [1.471, 17.753, 21.863], [2.2, 14.836, 21.863], [-5.822, 25.046, 21.863], [-2.905, 24.317, 21.863], [-2.175, 21.4, 21.863], [-1.446, 18.482, 21.863]]}, "structure_relaxed_by_DFT": {"cell_angstrom": [[4.376, 4.376, 0.0], [-8.751, 13.127, 0.0], [0.0, 0.0, 27.363]], "elements": ["Co", "Co", "Co", "Co", "Co", "Si", "Si", "Si", "Si", "Si", "Si", "Si", "Si", "Si", "Si", "Co", "Co", "Co", "Co", "Co", "Co", "Co", "Co", "Co", "Co", "Si", "Si", "Si", "Si", "Si", "Si", "Si", "Si", "Si", "Si", "Co", "Co", "Co", "Co", "Co", "Co", "Co", "Co", "Co", "Co", "Si", "Si", "Si", "Si", "Si", "Si", "Si", "Si", "Si", "Si", "Co", "Co", "Co", "Co", "Co", "Co", "Co", "Co", "Co", "Co", "Si", "Si", "Si", "Si", "Si", "Si", "Si", "Si", "Si", "Si", "Co", "Co", "Co", "Co", "Co", "Au", "Au", "Au", "Au", "Au", "Au", "Au", "Au", "Au", "Au", "Au", "Au", "Au", "Au", "Au", "Au", "Au", "Au", "Au", "Au", "Au", "Au", "Au", "Au", "Au", "Au", "Au", "Au", "Au", "Au", "Au", "Au", "Au", "Au", "Au", "Au", "Au", "Au", "Au", "Au", "Au", "Au", "Au", "Au", "Au", "Au", "Au", "Au"], "positions_angstrom": [[-0.494, 11.359, 5.547], [-4.87, 11.359, 5.547], [-4.87, 15.735, 5.547], [-0.494, 2.608, 5.547], [-0.494, 6.984, 5.547], [-2.69, 10.552, 5.5], [-2.69, 14.927, 5.5], [1.685, 1.8, 5.5], [1.685, 6.176, 5.5], [-2.69, 6.176, 5.5], [-0.43, 9.167, 6.126], [-4.805, 9.167, 6.126], [-4.805, 13.543, 6.126], [3.946, 4.792, 6.126], [-0.43, 4.792, 6.126], [-2.654, 12.703, 6.346], [-7.03, 12.703, 6.346], [1.721, 3.952, 6.346], [1.721, 8.328, 6.346], [-2.654, 8.328, 6.346], [-1.749, 10.467, 7.622], [-6.125, 10.467, 7.622], [-6.125, 14.842, 7.622], [2.627, 6.091, 7.622], [-1.749, 6.091, 7.622], [-3.975, 11.342, 7.635], [-3.975, 15.718, 7.635], [0.401, 2.591, 7.635], [0.401, 6.967, 7.635], [-3.975, 6.967, 7.635], [-1.778, 12.717, 8.458], [-6.154, 12.717, 8.458], [2.598, 3.966, 8.458], [-1.778, 3.966, 8.458], [-1.778, 8.342, 8.458], [-3.92, 9.207, 8.503], [-3.92, 13.583, 8.503], [0.456, 0.456, 8.503], [0.456, 4.831, 8.503], [0.456, 9.207, 8.503], [-0.461, 11.4, 9.788], [-4.841, 11.39, 9.784], [-4.839, 15.772, 9.785], [-0.459, 2.651, 9.785], [-0.459, 7.012, 9.777], [-2.607, 10.529, 9.834], [-6.985, 10.515, 9.855], [1.768, 1.768, 9.845], [1.775, 6.144, 9.84], [-2.605, 6.144, 9.841], [-0.406, 9.154, 10.64], [-4.787, 9.154, 10.661], [-4.792, 13.519, 10.662], [3.976, 4.791, 10.641], [-0.39, 4.779, 10.672], [-2.636, 12.663, 10.706], [-7.013, 12.643, 10.694], [1.74, 3.901, 10.692], [1.752, 8.277, 10.681], [-2.632, 8.283, 10.668], [-1.714, 10.525, 11.941], [-6.113, 10.484, 11.979], [-6.097, 14.869, 11.957], [2.661, 6.138, 11.95], [-1.729, 6.121, 11.954], [-3.961, 11.347, 12.056], [-3.96, 15.709, 12.13], [0.418, 2.605, 12.137], [0.408, 6.953, 12.058], [-3.949, 6.969, 12.108], [-1.676, 12.689, 12.893], [-6.138, 12.695, 12.863], [2.744, 3.942, 12.766], [-1.672, 3.959, 12.815], [-1.708, 8.376, 12.771], [-3.866, 9.193, 12.752], [-3.955, 13.537, 12.815], [-8.264, 13.554, 12.748], [0.539, 4.808, 12.842], [0.499, 9.132, 12.747], [-0.504, 15.532, 14.526], [-0.0, 12.605, 15.053], [-8.063, 22.985, 15.112], [-5.263, 22.19, 15.018], [-4.446, 19.274, 14.854], [-3.456, 16.2, 14.754], [1.596, 17.757, 15.053], [2.274, 14.76, 14.656], [-5.846, 24.991, 14.977], [-2.999, 24.394, 14.517], [-2.385, 21.514, 15.012], [-1.465, 18.718, 14.721], [-0.351, 17.328, 17.006], [0.471, 14.534, 17.028], [-7.488, 24.59, 17.246], [-4.521, 23.84, 17.13], [-3.928, 20.874, 17.182], [-3.164, 18.007, 17.03], [-2.367, 15.148, 17.134], [2.676, 16.472, 17.197], [-5.459, 26.773, 17.15], [-6.858, 21.546, 17.146], [-1.684, 23.144, 17.13], [-0.914, 20.211, 17.065], [0.269, 18.957, 19.348], [0.998, 16.04, 19.348], [1.728, 13.122, 19.348], [-4.106, 25.52, 19.348], [-3.377, 22.603, 19.348], [-2.648, 19.686, 19.348], [-1.919, 16.769, 19.348], [-1.189, 13.852, 19.348], [-0.46, 10.935, 19.348], [-6.294, 23.332, 19.348], [-5.565, 20.415, 19.348], [-4.836, 17.498, 19.348], [-0.703, 15.553, 21.715], [0.026, 12.636, 21.715], [-7.996, 22.846, 21.715], [-5.079, 22.117, 21.715], [-4.35, 19.2, 21.715], [-3.62, 16.283, 21.715], [1.485, 17.741, 21.715], [2.214, 14.824, 21.715], [-5.808, 25.034, 21.715], [-2.891, 24.305, 21.715], [-2.162, 21.388, 21.715], [-1.432, 18.47, 21.715]]}, "work_of_adhesion_is_capped": "The calculated work to part is larger than the metal's own work of cohesion, so the work of adhesion is the latter. The work to part is the interface's, and a margin of under about 0.1 J/m² doesn't settle which would break first.", "notes_on_the_results": {"known_limit": "The work to part is the strained film's, while the metal's surface energy is the unstrained one. The contact angle, the cap on the work of adhesion and any interface energy therefore mix the two, and may be biased where the strain changes the film's area by over 5%, as it does in this cell. The size of that bias wasn't calculated. "}, "run_times": ["search of a film's placings with PET-MAD (128 atoms): 104 s on 16 vCPUs (AMD EPYC).", "r²SCAN+rVV10 relaxation of a slab, 5 runs (48 to 128 atoms): 57 to 1,036 s each on 16 vCPUs (AMD EPYC, Intel Xeon)."]}